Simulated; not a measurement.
{"material": "CuPd(110) on Al₂O₃(01−12) (corundum structure)", "family": "metal films on oxides and halides", "design": {"metal": "CuPd(110)", "substrate": "Al2O3(01-12)"}, "interface": "CuPd(110) on Al₂O₃(01−12) (corundum structure)", "metal_structure": "caesium chloride", "model": "A clean film on a clean face, at 0 K. It is strained to a common cell with at least six of its atoms to a layer, and never to a smaller one or a multiple of that, even where the two lattices match, so it usually meets the face at many different sites. The work of adhesion is the work to part them, or twice the metal's surface energy if that is less. The contact angle follows from it by the Young–Dupré equation.", "method": "r²SCAN+rVV10 with PAW at 450 eV, in the DFT code. The learned potential PET-MAD searched for the face's reconstruction and the film's placing, and DFT relaxed the lowest that it found, with the ceramic's lower half held and the film's outer layers rigid. There is no dipole correction. Each material's crystal and surface energy, and an insulator's band edges, were calculated once beforehand, and aren't among this design's timed runs.", "check_against_measurements": {"summary": "The work of adhesion was compared with published wetting, mostly read at second hand (Harding 1970, Ogino 1973, Li 1992, Gladkikh 2015, and others). Nearly all is of liquid drops, whose works were divided by 0.78, the median ratio of the liquids' measured tensions to the calculated surface energies. On 46 pairs, changes were 0.73 J/m² off, against 0.84 for predicting none, but changes of substrate alone were no better than predicting none, and Fe, Co and Ni on silica came out about 1 J/m² too low. So the least change is supported only for a change of metal. A single contact angle, fitted to all pairs, does better, at 0.60. Pairs that reacted in the laboratory were left out, though some are allowed here, such as Ti on MgO. The angle was not scored, and the height and the barrier are unchecked. Three pairs that were found later, on Y₂O₃ and BaTiO₃, were missed by 0.4 to 0.6 J/m², and leave those figures nearly as they are. Only 16 of the listed crystals were compared, so the rest are unchecked, as are films of Sb, Bi and compounds.", "properties": {"work of adhesion": {"bar": "missed, with an error in a change of 0.73 J/m² where at most 0.45 was allowed, and 73% of signs right where 80% were needed", "least_change_taken_as_resolved": "0.8 J/m²"}}, "failed": {"a work of adhesion's change between two substrates": "an error in a change of 0.68 J/m², against a bar of 0.45 and 0.60 for predicting no change"}}, "warnings": ["The film is perfectly ordered, and none of its elements is let gather at a face. Its contact angle is only formal."], "work_of_adhesion_J_per_m2": 1.31, "work_to_part_J_per_m2": 1.31, "work_to_part_before_sides_relax_J_per_m2": 1.6, "work_to_part_by_PET_MAD_J_per_m2": 0.89, "given_back_as_sides_relax_J_per_m2": {"film": 0.08, "ceramic": 0.21}, "contact_angle_degrees": 109, "metal_surface_energy_J_per_m2": 1.95, "ceramic_surface_energy_mean_of_both_faces_J_per_m2": 2.17, "first_layer_above_highest_ceramic_atom_angstrom": 2.11, "first_layer_to_nearest_ceramic_atom": {"Cu–O": {"least_angstrom": 2.02, "mean_angstrom": 2.59, "film_atoms": 6, "film_atoms_near_the_least": 3, "near_means_within_angstrom": 0.35}, "Cu–Al": {"least_angstrom": 2.73, "mean_angstrom": 2.85, "film_atoms": 6, "film_atoms_near_the_least": 6, "near_means_within_angstrom": 0.35}, "Pd–O": {"least_angstrom": 2.21, "mean_angstrom": 2.64, "film_atoms": 6, "film_atoms_near_the_least": 3, "near_means_within_angstrom": 0.35}, "Pd–Al": {"least_angstrom": 2.66, "mean_angstrom": 2.79, "film_atoms": 6, "film_atoms_near_the_least": 6, "near_means_within_angstrom": 0.35}}, "in_the_top_angstrom_of_a_cell_of_the_bare_face": "4 O and 2 Al", "area_angstrom2": 73.0, "film_principal_strains": [-0.0032, -0.0188], "angle_as_laid_between_film_shortest_in_plane_bond_and_face_shortest_repeat_degrees": 19.8, "k_mesh": [5, 2, 1], "electron_barrier_with_HSE06_edges_eV": 4.45, "ceramic_HSE06_gap_on_its_mesh_eV": 8.16, "barrier_range_over_the_middle_atoms_eV": 0.17, "barrier_definition": "The bulk's HSE06 conduction edge, lined up on the electrostatic potential at the slab's middle atoms, less the slab's r²SCAN+rVV10 Fermi level. The range is the span of those atoms' line-ups. That span is between single sites of a thin, relaxed slab, and isn't the mean's error. In 173 test designs the innermost atoms alone moved the mean by at most about 0.25 eV.", "bulk_HSE06_and_r2SCAN_edges_seconds_on_16_CPUs": 27, "crystals": ["CuPd is indexed in Pm-3m, with a = 2.966 Å, as DFT relaxed it. It started from the Crystallography Open Database's entry 9008813, which PET-MAD relaxed first."], "structure_relaxed_by_PET_MAD": {"cell_angstrom": [[0.0, 5.12, 0.0], [-14.256, 0.0, 0.0], [0.0, 0.0, 28.543]], "elements": ["O", "O", "O", "O", "O", "O", "Al", "Al", "Al", "Al", "Al", "Al", "O", "O", "O", "O", "O", "O", "Al", "Al", "Al", "Al", "Al", "Al", "O", "O", "O", "O", "O", "O", "O", "O", "O", "O", "O", "O", "Al", "Al", "Al", "Al", "Al", "Al", "O", "O", "O", "O", "O", "O", "Al", "Al", "Al", "Al", "Al", "Al", "O", "O", "O", "O", "O", "O", "O", "O", "O", "O", "O", "O", "Al", "Al", "Al", "Al", "Al", "Al", "O", "O", "O", "O", "O", "O", "Al", "Al", "Al", "Al", "Al", "Al", "O", "O", "O", "O", "O", "O", "Pd", "Pd", "Pd", "Pd", "Pd", "Pd", "Cu", "Cu", "Cu", "Cu", "Cu", "Cu", "Pd", "Pd", "Pd", "Pd", "Pd", "Pd", "Cu", "Cu", "Cu", "Cu", "Cu", "Cu", "Pd", "Pd", "Pd", "Pd", "Pd", "Pd", "Cu", "Cu", "Cu", "Cu", "Cu", "Cu", "Pd", "Pd", "Pd", "Pd", "Pd", "Pd", "Cu", "Cu", "Cu", "Cu", "Cu", "Cu"], "positions_angstrom": [[-7.894, 4.013, 5.5], [-3.142, 4.013, 5.5], [-12.646, 4.013, 5.5], [-8.739, 1.453, 5.5], [-3.987, 1.453, 5.5], [-13.491, 1.453, 5.5], [-7.263, 0.559, 5.905], [-2.511, 0.559, 5.905], [-12.015, 0.559, 5.905], [-9.37, 3.12, 5.905], [-4.618, 3.12, 5.905], [-14.122, 3.12, 5.905], [-5.682, 4.595, 6.42], [-0.93, 4.595, 6.42], [-10.434, 4.595, 6.42], [-6.199, 2.035, 6.42], [-1.447, 2.035, 6.42], [-10.951, 2.035, 6.42], [-7.113, 3.477, 7.186], [-2.361, 3.477, 7.186], [-11.865, 3.477, 7.186], [-9.52, 0.916, 7.186], [-4.768, 0.916, 7.186], [-0.016, 0.916, 7.186], [-7.862, 0.176, 7.635], [-3.11, 0.176, 7.635], [-12.614, 0.176, 7.635], [-8.772, 2.736, 7.635], [-4.019, 2.736, 7.635], [-13.524, 2.736, 7.635], [-5.49, 1.002, 8.912], [-0.738, 1.002, 8.912], [-10.242, 1.002, 8.912], [-6.391, 3.562, 8.912], [-1.639, 3.562, 8.912], [-11.143, 3.562, 8.912], [-9.502, 2.791, 9.304], [-4.75, 2.791, 9.304], [-14.254, 2.791, 9.304], [-7.13, 0.23, 9.304], [-2.378, 0.23, 9.304], [-11.882, 0.23, 9.304], [-8.048, 1.672, 9.998], [-3.296, 1.672, 9.998], [-12.8, 1.672, 9.998], [-8.584, 4.233, 9.998], [-3.832, 4.233, 9.998], [-13.336, 4.233, 9.998], [-9.501, 0.554, 10.702], [-4.756, 0.556, 10.698], [-14.255, 0.553, 10.692], [-7.131, 3.118, 10.706], [-2.377, 3.114, 10.695], [-11.878, 3.11, 10.694], [-5.486, 2.35, 11.083], [-0.732, 2.343, 11.077], [-10.234, 2.344, 11.082], [-6.4, 4.91, 11.087], [-1.643, 4.908, 11.075], [-11.148, 4.901, 11.08], [-7.841, 3.187, 12.404], [-3.088, 3.185, 12.384], [-12.599, 3.16, 12.385], [-8.792, 0.62, 12.398], [-4.039, 0.634, 12.387], [-13.535, 0.612, 12.386], [-7.15, 4.991, 12.806], [-2.392, 4.998, 12.775], [-11.888, 4.974, 12.784], [-9.483, 2.43, 12.79], [-4.74, 2.445, 12.788], [0.009, 2.414, 12.783], [-5.689, 3.868, 13.564], [-0.921, 3.849, 13.546], [-10.443, 3.847, 13.56], [-6.194, 1.297, 13.589], [-1.433, 1.293, 13.552], [-10.957, 1.286, 13.558], [-7.164, 2.786, 14.229], [-2.39, 2.798, 14.19], [-11.926, 2.759, 14.168], [-9.49, 0.223, 14.208], [-4.711, 0.227, 14.169], [-14.213, 0.2, 14.164], [-7.938, 4.468, 14.528], [-3.149, 4.483, 14.459], [-12.676, 4.431, 14.474], [-8.72, 1.903, 14.486], [-3.953, 1.928, 14.487], [-13.462, 1.868, 14.517], [-15.684, 7.625, 16.712], [-27.444, 9.258, 16.659], [-18.004, 4.76, 16.617], [-22.747, 7.112, 16.687], [-20.406, 8.625, 16.665], [-25.092, 5.644, 16.684], [-18.196, 7.299, 16.482], [-15.532, 10.192, 16.696], [-20.319, 6.043, 16.704], [-25.088, 8.187, 16.7], [-22.717, 9.675, 16.6], [-27.543, 6.709, 16.575], [-16.828, 8.91, 18.85], [-14.463, 5.841, 18.819], [-19.235, 7.322, 18.809], [-23.977, 9.11, 18.807], [-21.616, 5.568, 18.823], [-26.351, 7.384, 18.796], [-16.939, 6.329, 18.614], [-14.379, 8.423, 18.77], [-19.216, 9.881, 18.802], [-23.973, 6.548, 18.832], [-21.654, 8.127, 18.809], [-26.368, 9.958, 18.836], [-15.639, 7.33, 20.946], [-27.519, 9.037, 20.946], [-18.015, 5.623, 20.946], [-22.767, 7.33, 20.946], [-20.391, 9.037, 20.946], [-25.143, 5.623, 20.946], [-18.014, 8.183, 20.946], [-15.638, 9.89, 20.946], [-20.391, 6.476, 20.946], [-25.143, 8.183, 20.946], [-22.767, 9.89, 20.946], [-27.519, 6.476, 20.946], [-16.827, 9.036, 23.043], [-14.45, 5.623, 23.043], [-19.203, 7.33, 23.043], [-23.955, 9.036, 23.043], [-21.579, 5.623, 23.043], [-26.331, 7.33, 23.043], [-16.826, 6.476, 23.043], [-14.45, 8.183, 23.043], [-19.203, 9.89, 23.043], [-23.955, 6.476, 23.043], [-21.579, 8.183, 23.043], [-26.331, 9.89, 23.043]]}, "structure_relaxed_by_DFT": {"cell_angstrom": [[0.0, 5.12, 0.0], [-14.256, 0.0, 0.0], [0.0, 0.0, 28.543]], "elements": ["O", "O", "O", "O", "O", "O", "Al", "Al", "Al", "Al", "Al", "Al", "O", "O", "O", "O", "O", "O", "Al", "Al", "Al", "Al", "Al", "Al", "O", "O", "O", "O", "O", "O", "O", "O", "O", "O", "O", "O", "Al", "Al", "Al", "Al", "Al", "Al", "O", "O", "O", "O", "O", "O", "Al", "Al", "Al", "Al", "Al", "Al", "O", "O", "O", "O", "O", "O", "O", "O", "O", "O", "O", "O", "Al", "Al", "Al", "Al", "Al", "Al", "O", "O", "O", "O", "O", "O", "Al", "Al", "Al", "Al", "Al", "Al", "O", "O", "O", "O", "O", "O", "Pd", "Pd", "Pd", "Pd", "Pd", "Pd", "Cu", "Cu", "Cu", "Cu", "Cu", "Cu", "Pd", "Pd", "Pd", "Pd", "Pd", "Pd", "Cu", "Cu", "Cu", "Cu", "Cu", "Cu", "Pd", "Pd", "Pd", "Pd", "Pd", "Pd", "Cu", "Cu", "Cu", "Cu", "Cu", "Cu", "Pd", "Pd", "Pd", "Pd", "Pd", "Pd", "Cu", "Cu", "Cu", "Cu", "Cu", "Cu"], "positions_angstrom": [[-7.894, 4.013, 5.5], [-3.142, 4.013, 5.5], [-12.646, 4.013, 5.5], [-8.739, 1.453, 5.5], [-3.987, 1.453, 5.5], [-13.491, 1.453, 5.5], [-7.263, 0.559, 5.905], [-2.511, 0.559, 5.905], [-12.015, 0.559, 5.905], [-9.37, 3.12, 5.905], [-4.618, 3.12, 5.905], [-14.122, 3.12, 5.905], [-5.682, 4.595, 6.42], [-0.93, 4.595, 6.42], [-10.434, 4.595, 6.42], [-6.199, 2.035, 6.42], [-1.447, 2.035, 6.42], [-10.951, 2.035, 6.42], [-7.113, 3.477, 7.186], [-2.361, 3.477, 7.186], [-11.865, 3.477, 7.186], [-9.52, 0.916, 7.186], [-4.768, 0.916, 7.186], [-0.016, 0.916, 7.186], [-7.862, 0.176, 7.635], [-3.11, 0.176, 7.635], [-12.614, 0.176, 7.635], [-8.772, 2.736, 7.635], [-4.019, 2.736, 7.635], [-13.524, 2.736, 7.635], [-5.49, 1.002, 8.912], [-0.738, 1.002, 8.912], [-10.242, 1.002, 8.912], [-6.391, 3.562, 8.912], [-1.639, 3.562, 8.912], [-11.143, 3.562, 8.912], [-9.502, 2.791, 9.304], [-4.75, 2.791, 9.304], [-14.254, 2.791, 9.304], [-7.13, 0.23, 9.304], [-2.378, 0.23, 9.304], [-11.882, 0.23, 9.304], [-8.048, 1.672, 9.998], [-3.296, 1.672, 9.998], [-12.8, 1.672, 9.998], [-8.584, 4.233, 9.998], [-3.832, 4.233, 9.998], [-13.336, 4.233, 9.998], [-9.504, 0.554, 10.694], [-4.757, 0.556, 10.691], [-14.256, 0.553, 10.687], [-7.132, 3.118, 10.699], [-2.378, 3.113, 10.69], [-11.88, 3.11, 10.689], [-5.489, 2.351, 11.075], [-0.735, 2.343, 11.07], [-10.238, 2.345, 11.074], [-6.399, 4.911, 11.079], [-1.642, 4.907, 11.068], [-11.148, 4.902, 11.072], [-7.847, 3.19, 12.388], [-3.094, 3.187, 12.372], [-12.607, 3.163, 12.372], [-8.795, 0.62, 12.381], [-4.038, 0.634, 12.372], [-13.536, 0.616, 12.374], [-7.154, 4.991, 12.792], [-2.39, 4.993, 12.765], [-11.891, 4.975, 12.773], [-9.489, 2.43, 12.78], [-4.744, 2.446, 12.777], [0.002, 2.416, 12.775], [-5.692, 3.872, 13.543], [-0.927, 3.854, 13.528], [-10.446, 3.851, 13.542], [-6.201, 1.302, 13.561], [-1.438, 1.296, 13.531], [-10.963, 1.291, 13.538], [-7.175, 2.791, 14.199], [-2.403, 2.796, 14.171], [-11.936, 2.768, 14.144], [-9.487, 0.231, 14.178], [-4.71, 0.234, 14.136], [-14.212, 0.205, 14.142], [-7.938, 4.481, 14.509], [-3.155, 4.49, 14.443], [-12.675, 4.445, 14.457], [-8.729, 1.915, 14.457], [-3.966, 1.935, 14.47], [-13.471, 1.883, 14.503], [-15.673, 7.685, 16.629], [-27.46, 9.265, 16.634], [-17.985, 4.759, 16.571], [-22.745, 7.131, 16.653], [-20.392, 8.625, 16.615], [-25.085, 5.624, 16.64], [-18.187, 7.297, 16.47], [-15.534, 10.256, 16.645], [-20.312, 6.058, 16.7], [-25.107, 8.175, 16.69], [-22.684, 9.694, 16.575], [-27.54, 6.716, 16.552], [-16.799, 8.937, 18.802], [-14.436, 5.774, 18.768], [-19.207, 7.325, 18.781], [-23.95, 9.077, 18.754], [-21.597, 5.547, 18.779], [-26.333, 7.33, 18.75], [-16.896, 6.354, 18.559], [-14.37, 8.344, 18.734], [-19.194, 9.885, 18.745], [-23.949, 6.516, 18.782], [-21.619, 8.101, 18.764], [-26.337, 9.895, 18.789], [-15.635, 7.332, 20.879], [-27.515, 9.039, 20.879], [-18.011, 5.625, 20.879], [-22.763, 7.332, 20.879], [-20.387, 9.039, 20.879], [-25.139, 5.625, 20.879], [-18.011, 8.186, 20.879], [-15.635, 9.892, 20.879], [-20.387, 6.479, 20.879], [-25.139, 8.186, 20.879], [-22.763, 9.892, 20.879], [-27.515, 6.479, 20.879], [-16.823, 9.039, 22.976], [-14.447, 5.625, 22.976], [-19.199, 7.332, 22.976], [-23.951, 9.039, 22.976], [-21.575, 5.625, 22.976], [-26.327, 7.332, 22.976], [-16.823, 6.479, 22.976], [-14.447, 8.186, 22.976], [-19.199, 9.892, 22.976], [-23.951, 6.479, 22.976], [-21.575, 8.186, 22.976], [-26.327, 9.892, 22.976]]}, "run_times": ["search of a film's placings with PET-MAD (138 atoms): 67 s on 16 vCPUs (AMD EPYC).", "r²SCAN+rVV10 relaxation of a slab, 5 runs (48 to 138 atoms): 49 to 454 s each on 16 vCPUs (AMD EPYC).", "r²SCAN+rVV10 levels of a slab (138 atoms): 95 s on 16 vCPUs (AMD EPYC)."]}